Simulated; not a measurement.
{"formula": "La9In5S21", "space_group": "R3", "property": "spin–orbit splittings at the band edges", "method": {"name": "r²SCAN with spin–orbit coupling", "program": "dft", "known_error": "In our tests on 11 semiconductors with no atom heavier than tellurium, r²SCAN's split-off energies were typically 5% under the measured ones (in Carrier and Wei, arXiv:cond-mat/0403409), while its gaps are usually too narrow, and its spin splittings have had only one test against measurement (Sakano et al., arXiv:1205.3005)."}, "notes": ["The bands, and so the gap, were made self-consistent with spin–orbit coupling, with no atom moved.", "Coordinates of k are in the reciprocal axes of the conventional cell.", "The remaining notes are on the crystal's structure and ground state.", "The gap in r²SCAN is typically 20 to 30% too narrow, by our tests."], "caution": "Some of these results are doubtful; see the notes after them.", "values": {"r²SCAN_gap_without_the_coupling_eV": 2.3, "r²SCAN_gap_with_the_coupling_eV": 2.29, "valence_top_at": "near k = (0.04, 0.04, 0)", "conduction_bottom_at": "near k = (0, 0, 1)", "valence_spin_splitting_meV": 7, "valence_spin_splitting_coefficient_α_eV_Å": 0.13, "conduction_spin_splitting_meV": 3}, "structure": {"cell": {"a": 17.764, "c": 19.069}, "sites": [["La", "9b", 0.0226, 0.196, 0], ["La", "9b", 0.0272, 0.204, 0.3236], ["La", "9b", 0.0314, 0.2035, 0.6584], ["La", "9b", 0.1567, 0.6934, 0.4877], ["La", "9b", 0.1586, 0.6938, 0.8301], ["La", "9b", 0.162, 0.695, 0.1645], ["In", "3a", 0, 0, 0.2174], ["In", "3a", 0, 0, 0.4061], ["In", "3a", 0, 0, 0.714], ["In", "3a", 0, 0, 0.9025], ["In", "9b", -0.0062, 0.6637, 0.3518], ["In", "9b", 0.0007, 0.33, 0.8518], ["S", "9b", 0.0015, 0.3357, 0.392], ["S", "9b", -0.0005, 0.6662, 0.8921], ["S", "9b", 0.0146, 0.1317, 0.4689], ["S", "9b", 0.0141, 0.1236, 0.8034], ["S", "9b", 0.0159, 0.1337, 0.1511], ["S", "9b", 0.0122, 0.5472, 0.4067], ["S", "9b", 0.0206, 0.5505, 0.7444], ["S", "9b", 0.0247, 0.5592, 0.0734], ["S", "9b", 0.1237, 0.109, 0.3071], ["S", "9b", 0.1297, 0.1184, 0.9664], ["S", "9b", 0.1353, 0.1173, 0.6483], ["S", "9b", 0.1311, 0.3455, 0.9108], ["S", "9b", 0.1365, 0.3544, 0.5729], ["S", "9b", 0.1324, 0.3567, 0.2409]], "relaxed_in": "r²SCAN", "starting_structure": "a calculated one from the Materials Project"}, "ground_state": {"method": "r²SCAN", "program": "dft", "energy_above_hull_meV_per_atom": 4, "magnetic_order": "none"}, "notes_on_the_results": {"notes": ["Without the coupling, the valence edge at Γ has three levels within 113 meV. With it, the second pair of levels there lies 78 meV lower than the first, and the third 199 meV lower. The closest fit to one threefold level has a split-off energy of 138 meV. That doesn't count as a value, since without the coupling another level lies only 291 meV beyond them, and may be among those pairs.", "Without the coupling, the conduction edge isn't a threefold level that lies clear of the other bands, so it gets no split-off energy.", "Spins at the valence edge: the band's two branches lie 7.2 meV apart. The edge lies 0.030 Å⁻¹ from Γ, where time reversal makes them meet, and 1.9 meV higher than the band there. Near Γ they part by 2αk, with a linear coefficient α of 0.13 eV Å across [0 0 1] and next to nothing along it. The spins circle round the point at right angles to k, in Rashba's pattern. Their component along any one axis makes up at most 49% of their squared length, with each direction of k weighted by its splitting squared. Rashba's pattern makes up 91% of the spins' squared length, with the same weights.", "Spins at the conduction edge: the band's two branches lie 3.5 meV apart. The edge lies 0.165 Å⁻¹ from the zone-boundary point k = (0, 1, 0.5), where time reversal makes them meet, and 104 meV lower than the band there. That is more than the splitting, so the edge has been moved by something else, and no linear coefficient describes it. Close to that point the band's branches part by 2αk, with α of 0.06 eV Å along [0 0 1] and next to nothing across it, which doesn't count as the edge's."]}, "run_times": {"this_property": ["r²SCAN+SOC single point with band energies (70 atoms, 2×2×2 k-mesh, with a search for the band edges over many further k-points): 15 min on 16 vCPUs (AMD EPYC)."]}}